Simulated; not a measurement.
{"formula": "C3H10CaCl2N2O4", "space_group": "P-1", "property": "Seebeck coefficient against doping and temperature", "of": {"carriers": "holes"}, "method": {"name": "Boltzmann equation at a constant relaxation time, on r²SCAN's bands with spin–orbit coupling and without rVV10", "program": "The DFT code and BoltzTraP2 26.3.1", "known_error": "In our only tests with gaps over 1 eV in r²SCAN, on three oxides and TiCoSb, whose gaps reach 2.2 eV, it fell short of all 14 measured coefficients, typically by a third. Our checks add no k-points between the lines that a note describes, so a value can occasionally be off by several times what they show, above all where many bands cross near an edge, as in a supercell."}, "notes": ["Each mass is that of one parabolic band with as many holes and the same conductivity or Seebeck coefficient.", "The values without an axis are for grains of all orientations side by side. In so low a symmetry the axes are the conductivity's principal ones, which are found anew at each doping and temperature.", "While one sign of carrier conducts, the coefficient depends on how the relaxation time changes with energy, and not on its length. The second set of values has scattering in proportion to the density of states, which in doped crystals missed measurements by more, nearly always falling short, and sometimes had the wrong sign.", "Doping only moves the Fermi level in the static crystal's bands, which is crude at 10²¹ per cm³. Phonon drag and polarons are left out, and whether the crystal can be so doped or so heated isn't calculated.", "The remaining notes are on the crystal's structure and ground state.", "The gap in r²SCAN+rVV10 is typically 20 to 30% too narrow, by our tests."], "caution": "Some of these results are doubtful; see the notes after them.", "values": {"net_doping_per_cm3": [1e+18, 1e+19, 1e+20, 1e+21], "seebeck_coefficient_microvolt_per_K": {"300 K": [736, 537, 339, 142], "600 K": [791, 592, 394, 195], "900 K": [825, 626, 428, 229]}, "seebeck_coefficient_with_scattering_by_density_of_states_microvolt_per_K": {"300 K": [683, 485, 289, 111], "600 K": [762, 564, 366, 169], "900 K": [802, 604, 406, 208]}, "seebeck_coefficient_by_axis_microvolt_per_K": {"best conducting": {"300 K": [734, 535, 337, 138], "600 K": [783, 585, 386, 186], "900 K": [815, 616, 418, 218]}, "second": {"300 K": [737, 538, 340, 147], "600 K": [798, 600, 402, 204], "900 K": [832, 634, 435, 237]}, "third": {"300 K": [746, 548, 349, 148], "600 K": [804, 606, 407, 210], "900 K": [846, 647, 449, 252]}}, "conductivity_over_relaxation_time_1e18_per_ohm_m_s": {"300 K": [0.0029, 0.029, 0.29, 2.4], "600 K": [0.0016, 0.016, 0.16, 1.4], "900 K": [0.0011, 0.011, 0.11, 0.97]}, "conductivity_over_relaxation_time_by_axis_1e18_per_ohm_m_s": {"best conducting": {"300 K": [0.0051, 0.05, 0.49, 4.1], "600 K": [0.0027, 0.027, 0.26, 2.3], "900 K": [0.0017, 0.017, 0.17, 1.5]}, "second": {"300 K": [0.0028, 0.028, 0.27, 2.3], "600 K": [0.0016, 0.016, 0.16, 1.4], "900 K": [0.0011, 0.011, 0.11, 1.0]}, "third": {"300 K": [0.00091, 0.0091, 0.09, 0.77], "600 K": [0.00054, 0.0054, 0.054, 0.49], "900 K": [0.00039, 0.0039, 0.039, 0.36]}}, "fermi_level_below_the_valence_band_top_eV": {"300 K": [-0.17, -0.11, -0.05, 0.02], "600 K": [-0.4, -0.28, -0.16, -0.03], "900 K": [-0.64, -0.46, -0.28, -0.1]}, "conductivity_mass_in_electron_masses": {"300 K": [9.7, 9.7, 9.9, 12], "600 K": [18, 18, 18, 20], "900 K": [27, 27, 27, 29]}, "seebeck_mass_in_electron_masses": {"300 K": [6.5, 6.5, 6.5, 5.6], "600 K": [5.0, 5.0, 5.0, 4.6], "900 K": [4.3, 4.3, 4.3, 4.1]}, "highest_power_factor_over_relaxation_time_1e10_W_per_m_K2_s": {"300 K": 5.3, "600 K": 5.4, "900 K": 5.1}, "doping_at_that_power_factor_per_cm3": {"300 K": 6e+20, "600 K": 1e+21, "900 K": 1e+21}, "seebeck_coefficient_at_that_power_factor_microvolt_per_K": {"300 K": 191, "600 K": 195, "900 K": 229}, "gap_of_these_bands_eV": 5.55}, "structure": {"cell": {"a": 5.812, "b": 7.642, "c": 11.436, "alpha": 72.19, "beta": 80.92, "gamma": 87.77}, "sites": [["Ca", "1a", 0, 0, 0], ["Ca", "1h", 0.5, 0.5, 0.5], ["C", "2i", 0.0362, 0.7211, 0.704], ["C", "2i", 0.1356, 0.1944, 0.2161], ["C", "2i", 0.2123, 0.5848, 0.7602], ["O", "2i", 0.0971, 0.1792, 0.115], ["O", "2i", 0.1913, 0.6359, 0.3966], ["O", "2i", 0.3149, 0.1011, 0.8382], ["O", "2i", 0.3329, 0.5063, 0.6913], ["N", "2i", 0.2397, 0.5529, 0.8773], ["N", "2i", 0.3278, 0.1315, 0.2626], ["H", "2i", 0.0553, 0.3424, 0.3492], ["H", "2i", 0.0469, 0.696, 0.4189], ["H", "2i", 0.1372, 0.8361, 0.6348], ["H", "2i", 0.1489, 0.6245, 0.9302], ["H", "2i", 0.2102, 0.6626, 0.3064], ["H", "2i", 0.2907, 0.1531, 0.7517], ["H", "2i", 0.3483, 0.1348, 0.3484], ["H", "2i", 0.369, 0.4677, 0.9095], ["H", "2i", 0.4476, 0.0646, 0.2172], ["H", "2i", 0.4373, 0.1766, 0.8496], ["Cl", "2i", 0.2681, 0.7126, 0.1096], ["Cl", "2i", 0.2835, 0.1664, 0.5562]], "relaxed_in": "r²SCAN+rVV10", "starting_structure": "a measured one from the Crystallography Open Database"}, "ground_state": {"method": "r²SCAN+rVV10", "program": "dft", "energy_above_hull_meV_per_atom": 90, "magnetic_order": "none"}, "notes_on_the_results": {"notes": ["The holes are so heavy that they may hop rather than move in bands, which the calculation assumes.", "The bands have a gap of 5.55 eV, against a gap of 5.56 eV without spin–orbit coupling.", "Within 0.3 eV of their top, the valence bands have maxima at Γ (one valley), at the zone-boundary point k = (0.5, −0.5, 0) (one valley, 0.06 eV lower), at a point near k = (0.19, 0.33, 0.5) (2 valleys, 0.14 eV lower), at the zone-boundary point k = (0.5, 0.5, 0.5) (one valley, 0.17 eV lower) and further off at other points. Here k is in the reciprocal axes of the conventional cell. Valleys with a barrier of under 15 meV between them count as one. Where two bands cross, the interpolation can make the crossing look like a valley.", "The sums count the calculated bands' states within 1.2 eV of the band edges, with BoltzTraP2's limit on the Fermi function's argument (fd._FD_XMAX) set to 60. For the second set, our script finds the mean squared velocity at each energy in bins of 0.005 meV, on up to eight randomly shifted k-meshes.", "BoltzTraP2 interpolated the bands from 218 k-points that symmetry leaves distinct, and misses further points near the edges by about 2 meV. The crystal's lattice planes lie up to 10.8 Å apart, so each k-point near a band edge was put on a line of 12 across the zone, at right angles to those planes. As a check, the sums were repeated with lines of half as many, and with a Fourier series that is smoother from one line to the next, each time with other random shifts. That changes the given tables of Seebeck coefficients and conductivities by 5% or less, with a coefficient's size taken as at least 86 μV/K and at most 500.", "The highest power factor is sought among the dopings of 10¹⁷ to 10²¹ per cm³ that give the coefficient the carriers' own sign, and leave the Fermi level within 0.5 eV of the gap. At 600 and 900 K it is still rising at one of those limits.", "The remaining notes are on the crystal's structure and ground state.", "Its volume ends 6% smaller than in the measured structure from which it began. The calculation leaves out thermal and zero-point expansion."]}, "run_times": {"this_property": ["r²SCAN single point, 2 runs (44 atoms): 9 s (24 k-points) and 18 s (90 k-points) on 16 vCPUs (AMD EPYC).", "r²SCAN single point with band energies, 3 runs (44 atoms, 24 k-points): from 11 s (bands at 15 k-points) to 30 s (bands at 109 k-points) on 16 vCPUs (AMD EPYC), summing to 61 s.", "r²SCAN+SOC single point with band energies, 2 runs (44 atoms, 24 k-points): 52 s (bands at 35 k-points) and 78 s (bands at 46 k-points) on 16 vCPUs (Intel Xeon).", "r²SCAN+SOC single point with band energies (44 atoms, 24 k-points, bands at 171 k-points): 5.2 min on 16 vCPUs (Intel Xeon).", "BoltzTraP2, band interpolation and Boltzmann transport, 3 runs (44 atoms, 26 bands): from 17 s (110 irreducible k-points) to 21 s (218 irreducible k-points) on 4 vCPUs (Intel Xeon), summing to 59 s.", "BoltzTraP2, band interpolation and search for valleys (44 atoms, 26 bands, 53 irreducible k-points): 2 s on 4 vCPUs (AMD EPYC).", "Together these used 2.4 vCPU-hours."]}}